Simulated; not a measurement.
{"formula": "Mo3Fe3N", "space_group": "Fd-3m", "property": "orbital make-up of the electronic states", "method": {"name": "r²SCAN, with Löwdin's projections of the states", "program": "our DFT code", "known_error": "In our tests on 61 crystals, our DFT code and VASP agreed within 0.05 eV on a centre and 1 point on a share nine times in ten, but another choice of orbitals often changes a share by 10 to 60% of itself, and typically moves a centre by 0.1 eV, or by 0.3 for an early metal's d and 0.7 for a metal's p."}, "notes": ["Our DFT code projects the states on free atoms' orbitals, made orthogonal by Löwdin's method, and our own script averages over energy, so counts and shares are approximate.", "A shell's centre is the mean energy of the middle 80% of its filled states, over all its element's atoms, and its marks are the means around their 10% and 90% points. Its count includes its share of the bonds, so a formally empty shell has one too.", "What a shell has below the lowest energy that is counted, as in the 2s bands of N, O and F, is left out, so its count can be short.", "Energies are from the Fermi level, and states are counted down to −12 eV. A shell may have gaps between its marks, so its centre is a mean and needn't be a level. Weight in a distant band can pull a mark far out, and the centre too.", "Densities of states are of both spins, and are converged to about 5%, except beside narrow peaks and in dips. Those at the Fermi level are averaged over about 0.1 eV, so beside a steep edge they take in its tail.", "The rest of the states lies in shells that aren't named, such as most elements' outer s, or in no orbital, as between the atoms. Most metals' empty p shells aren't projected on, so their neighbours' counts and shares take in part of that weight.", "The remaining notes are on the crystal's structure and ground state.", "r²SCAN can give a metal moments that are too large, or that the real one lacks, and can choose the wrong order.", "r²SCAN puts the magnetic metals Cr, Fe and Co too low in energy beside many of their compounds, so this crystal's energy above the hull may be too high."], "values": {"filled_shells": {"Mo 4d": {"electrons_per_atom": 5.1, "centre_eV": -2.77, "lower_mark_eV": -6.2, "upper_mark_eV": -0.5}, "Fe 3d": {"electrons_per_atom": 6.7, "centre_eV": -2.8, "lower_mark_eV": -4.8, "upper_mark_eV": -0.8}, "N 2p": {"electrons_per_atom": 4.0, "centre_eV": -6.52, "lower_mark_eV": -7.8, "upper_mark_eV": -3.5}}, "states_at_the_fermi_level_per_eV_per_atom": 0.78, "mean_states_per_eV_per_atom_in_ranges_from_the_fermi_level": {"−1.5 to 0 eV": 0.9, "−0.3 to 0 eV": 0.88, "0 to 0.3 eV": 0.57, "0 to 1.5 eV": 0.77}, "shares_at_the_fermi_level_percent": {"Mo 4d": 54, "Fe 3d": 38, "N 2p": 2, "the rest": 6}, "states_at_the_fermi_level_per_eV_per_atom_of_its_element": {"Mo 4d": 0.98, "Fe 3d": 0.68, "N 2p": 0.12}}, "structure": {"origin_choice": 2, "cell": {"a": 11.154}, "sites": [["Mo", "48f", 0.4318, 0.125, 0.125], ["Fe", "16c", 0, 0, 0], ["Fe", "32e", 0.2069, 0.2069, 0.2069], ["N", "16d", 0.5, 0.5, 0.5]], "relaxed_in": "r²SCAN", "starting_structure": "a calculated one from the Materials Project"}, "ground_state": {"method": "r²SCAN", "program": "our DFT code", "energy_above_hull_meV_per_atom": 26, "magnetic_order": "ferromagnetic"}, "notes_on_the_results": {"notes": ["Within 1.5 eV of the Fermi level the density of states, per eV and atom and averaged over about 0.1 eV, is highest (1.25) at the lower end of that range. Within 1.5 eV of the Fermi level it is lowest (0.46) at +0.50 eV."]}, "run_times": {"this_property": ["Our DFT code, r²SCAN single point with density of states (28 atoms, 6×6×6 k-mesh, 10×10×10 k-mesh for the density of states, spin-polarised): 68 s on 16 vCPUs (AMD EPYC)."]}}